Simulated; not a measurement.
{"material": "Mg5Ga2", "space_group": "Ibam (72)", "method": "Plane-wave PAW DFT in our DFT code, on a perfect, fully ordered crystal, which may really be disordered, or stable only at another pressure or temperature. The main method, r²SCAN, relaxed it at 0 K within its space group, and searched its primitive cell for a lower electronic or magnetic state. Its Fermi surface is in r²SCAN, PBEsol, LAK (the meta-GGA of Lebeda, Aschebrock and Kümmel), HSE06 and r²SCAN with spin–orbit coupling, all from that structure and any moments, with no further search. Spin–orbit coupling is left out unless it's named. The interpolated bands were cut into sheets at a row of energies, for a thermal mean at 295 K, and Chambers's formula was summed over the electrons' semiclassical orbits on them, without magnetic breakdown. Except in any section on phonons, the scattering isn't calculated. Every state is assumed to have either the same mean free path λ or the same relaxation time, whose size then cancels from the weak-field Hall coefficient. In r²SCAN, PBEsol, LAK, HSE06 and r²SCAN with spin–orbit coupling the sheets are the program's coarser ones, since the run with the usual ones failed. The Hall tensors for assumed scattering in r²SCAN, PBEsol, LAK, HSE06 and r²SCAN with spin–orbit coupling, at 295 K, and any bands' parts of them, come instead from further runs, in which our own code summed the weak-field limit of Chambers's formula over the sheets' triangles, with no orbits. Those sheets were cut at the usual accuracy, though in LAK and r²SCAN with spin–orbit coupling without the program's optional refinement.", "definitions": "The Hall tensor R is that of E = (R B) × J, and is negative for electrons. Its mean is a third of its trace. The Hall density is 1/|eR|, from that mean, and counts the carriers only for a single round pocket. ρλ is the resistivity times an equal path, and its mean is that of the mean conductivity. The Hall mobility is the size of the mean R over the mean resistivity, so in an anisotropic metal it mixes directions. It's left out where the anisotropy is extreme, or puts it above the mobility for every choice of axes. The ballistic conductance is per area of the named plane. x lies along a, y in the plane of a and b, and z at right angles to both.", "tests": "Our tests, as shares of a Hall tensor's largest component (or of 0.5e-10 m³/C, if that is more), for assumed scattering: in the main method, finer meshes and sheets moved about 4,000 metals' tensors at 0 K by a median 0.3%, about one in 100 by over 10%, and the worst by 56%. Our own sum over the triangles stands in for the orbits where the usual sheets failed, where ρλ differs over tenfold between directions, or where the tensors at 0 and 295 K lie very far apart. In PBEsol, VASP with BoltzTraP2 repeated 131 cells of up to 8 atoms within a median 2.5% for equal paths and 5% for equal times, though a tenth were over about 20% off, and the worst 73%. The finer settings moved the mean transverse magnetoresistance at 100 T nm by a median 0.3% of itself and up to 20%, where it's over 0.001%. HSE06's k-mesh is twice as coarse as the others', and neither it nor the phonons' meshes were tested.", "lab_check": "Our Hall coefficients missed their lab check, which was fixed beforehand for equal paths. In 15 nonmagnetic compounds at room temperature, two of them silicides and none an aluminide, the main method's differed from the measured ones by a median 59%, with one sign wrong, and 5 of 14 elements' signs were wrong too. For equal times the compounds' differed by 57%, with no sign wrong. With the phonons' own scattering they differed by 39%, with no sign wrong, in the 14 that gave a value. Most of the measurements are of films or were read off figures, and three doubtful ones were left out. Other studies of three of our worst misses, which we looked for only afterwards, differ from those used by up to tenfold and lie nearer to ours, so these figures may overstate our errors up to twofold.", "series": ["The Ga–Mg system: Hall coefficients", "Crystals in Ibam with 2+4+4 Mg and 4 X in the primitive cell: Hall coefficients"], "doubts": ["Some of these results are doubtful; see the notes after them."], "with_the_phonons'_scattering": "Its phonons weren't calculated, so its stability is unchecked too.", "Hall_coefficient_at_295_K_for_assumed_scattering_1e-10_m3_C": {"r²SCAN": {"equal_mean_free_paths": {"field along a": -0.458, "field along b": -0.497, "field along c": 1.08, "mean": 0.041}, "equal_relaxation_times": {"field along a": -1.08, "field along b": -2.22, "field along c": 0.925, "mean": -0.791}}, "PBEsol": {"equal_mean_free_paths": {"field along a": -0.806, "field along b": -0.492, "field along c": 0.712, "mean": -0.196}, "equal_relaxation_times": {"field along a": -0.961, "field along b": -1.94, "field along c": 0.421, "mean": -0.825}}, "LAK": {"equal_mean_free_paths": {"field along a": -0.691, "field along b": -0.499, "field along c": 1.32, "mean": 0.044}, "equal_relaxation_times": {"field along a": -0.803, "field along b": -1.98, "field along c": 1.15, "mean": -0.546}}, "HSE06": {"equal_mean_free_paths": {"field along a": -0.458, "field along b": -0.306, "field along c": 0.501, "mean": -0.088}, "equal_relaxation_times": {"field along a": -1.33, "field along b": -2.42, "field along c": 0.319, "mean": -1.14}}, "r²SCAN with spin–orbit coupling": {"equal_mean_free_paths": {"field along a": -0.645, "field along b": -0.799, "field along c": 0.889, "mean": -0.185}, "equal_relaxation_times": {"field along a": -1.18, "field along b": -2.31, "field along c": 0.828, "mean": -0.888}}}, "its_mean_for_equal_paths": {"sign": "It's within 0.05e-10 m³/C of zero in at least one method, so its sign is unsure.", "range_across_methods_1e-10_m3_C": 0.24, "as_percent_of_their_mean_size": 220.0}, "from_that_mean": {"PBEsol": {"sign": "as of electrons", "Hall_density_1e22_per_cm3": 31.9, "Hall_density_per_atom": 6.43, "Hall_mobility_for_each_nm_of_path_cm2_V_s": 0.135}, "HSE06": {"sign": "as of electrons", "Hall_density_1e22_per_cm3": 71.1, "Hall_density_per_atom": 14.3, "Hall_mobility_for_each_nm_of_path_cm2_V_s": 0.0549}, "r²SCAN with spin–orbit coupling": {"sign": "as of electrons", "Hall_density_1e22_per_cm3": 33.8, "Hall_density_per_atom": 6.81, "Hall_mobility_for_each_nm_of_path_cm2_V_s": 0.118}}, "by_band_in_r²SCAN_for_equal_paths": {"about": "The bands near the Fermi level, upwards in energy, but for those with next to no part. Two that a screw axis sticks together on a face of the zone count as one.", "bands": [{"percent_of_the_conductivity": 0.0, "part_of_the_mean_Hall_coefficient_1e-10_m3_C": 0.015}, {"percent_of_the_conductivity": 5.2, "part_of_the_mean_Hall_coefficient_1e-10_m3_C": 1.96}, {"percent_of_the_conductivity": 50.7, "part_of_the_mean_Hall_coefficient_1e-10_m3_C": 1.31}, {"percent_of_the_conductivity": 30.0, "part_of_the_mean_Hall_coefficient_1e-10_m3_C": -1.71}, {"percent_of_the_conductivity": 9.8, "part_of_the_mean_Hall_coefficient_1e-10_m3_C": -0.944}, {"percent_of_the_conductivity": 4.3, "part_of_the_mean_Hall_coefficient_1e-10_m3_C": -0.582}]}, "magnetoresistance": {"about": "The rise of the resistivity in a field, in % and to no finer than 0.001, for equal paths. It depends only on the field times the path. A mean is over fields and currents along x, y and z. These values have no lab check.", "transverse_mean": {"r²SCAN": {"100 T nm": 4.1, "1000 T nm": 73.0}, "PBEsol": {"100 T nm": 4.7, "1000 T nm": 77.0}, "LAK": {"100 T nm": 4.3, "1000 T nm": 74.0}, "HSE06": {"100 T nm": 3.9, "1000 T nm": 70.0}, "r²SCAN with spin–orbit coupling": {"100 T nm": 3.9, "1000 T nm": 72.0}}, "longitudinal_mean": {"r²SCAN": {"100 T nm": 2.1, "1000 T nm": 27.0}, "PBEsol": {"100 T nm": 2.5, "1000 T nm": 29.0}, "LAK": {"100 T nm": 2.2, "1000 T nm": 28.0}, "HSE06": {"100 T nm": 2.0, "1000 T nm": 26.0}, "r²SCAN with spin–orbit coupling": {"100 T nm": 2.0, "1000 T nm": 26.0}}, "in_r²SCAN_at_100_T_nm": {"field along x": {"current along x": 2.3, "current along y": 4.1, "current along z": 4.9}, "field along y": {"current along x": 4.5, "current along y": 2.0, "current along z": 4.2}, "field along z": {"current along x": 3.6, "current along y": 3.3, "current along z": 2.1}}}, "Fermi_surface": {"r²SCAN": {"rho_lambda_1e-16_ohm_m2": {"along a": 16.2, "along b": 14.8, "along c": 15.8, "mean": 15.6}, "mean_speed_1e5_m_s": 8.31, "ballistic_conductance_1e15_S_m2": {"(001)": 0.475, "(100)": 0.449, "(010)": 0.486, "(110)": 0.475, "(101)": 0.478, "(011)": 0.476, "(111)": 0.48}}, "PBEsol": {"rho_lambda_1e-16_ohm_m2": {"along a": 14.9, "along b": 13.6, "along c": 15.1, "mean": 14.5}, "mean_speed_1e5_m_s": 8.22, "ballistic_conductance_1e15_S_m2": {"(001)": 0.502, "(100)": 0.492, "(010)": 0.527, "(110)": 0.512, "(101)": 0.511, "(011)": 0.504, "(111)": 0.512}}, "LAK": {"rho_lambda_1e-16_ohm_m2": {"along a": 15.5, "along b": 14.3, "along c": 15.1, "mean": 15.0}, "mean_speed_1e5_m_s": 8.65, "ballistic_conductance_1e15_S_m2": {"(001)": 0.496, "(100)": 0.47, "(010)": 0.503, "(110)": 0.494, "(101)": 0.499, "(011)": 0.496, "(111)": 0.5}}, "HSE06": {"rho_lambda_1e-16_ohm_m2": {"along a": 16.6, "along b": 14.7, "along c": 16.9, "mean": 16.0}, "mean_speed_1e5_m_s": 8.97, "ballistic_conductance_1e15_S_m2": {"(001)": 0.452, "(100)": 0.441, "(010)": 0.485, "(110)": 0.465, "(101)": 0.46, "(011)": 0.456, "(111)": 0.463}}, "r²SCAN with spin–orbit coupling": {"rho_lambda_1e-16_ohm_m2": {"along a": 16.3, "along b": 14.8, "along c": 16.0, "mean": 15.7}, "mean_speed_1e5_m_s": 8.28, "ballistic_conductance_1e15_S_m2": {"(001)": 0.47, "(100)": 0.446, "(010)": 0.483, "(110)": 0.472, "(101)": 0.475, "(011)": 0.471, "(111)": 0.477}}}, "at_0_K": {"Hall_coefficient_1e-10_m3_C": {"r²SCAN": {"equal_mean_free_paths": {"field along a": -0.337, "field along b": -0.637, "field along c": 0.716, "mean": -0.086}, "equal_relaxation_times": {"field along a": -1.2, "field along b": -2.53, "field along c": 0.694, "mean": -1.01}}}, "largest_change_of_a_component_with_finer_meshes_and_sheets_in_r²SCAN": {"equal_mean_free_paths": {"1e-10_m3_C": 0.006, "percent_of_the_largest_component": 0.9}, "equal_relaxation_times": {"1e-10_m3_C": 0.002, "percent_of_the_largest_component": 0.1}}}, "copper_calculated_likewise": {"Hall_coefficient_at_295_K_1e-10_m3_C": {"with_the_phonons'_scattering": {"r²SCAN": -0.399, "PBEsol": -0.389, "RPBE": -0.477}, "equal_mean_free_paths": {"r²SCAN": -0.357, "PBEsol": -0.358, "LAK": -0.35, "HSE06": -0.375}, "equal_relaxation_times": {"r²SCAN": -0.452, "PBEsol": -0.453, "LAK": -0.444, "HSE06": -0.472}}, "transverse_magnetoresistance_at_100_T_nm_percent": {"r²SCAN": 0.027, "PBEsol": 0.027, "LAK": 0.027, "HSE06": 0.028}}, "structure_in_r²SCAN": {"conventional_cell": {"lengths_A": [6.9426, 13.5657, 5.9929], "angles_deg": [90.0, 90.0, 90.0]}, "primitive_vectors_A": [[-3.4713, 6.7829, 2.9964], [3.4713, -6.7829, 2.9964], [3.4713, 6.7829, -2.9964]], "fractional_sites": [["Mg", 0.25, 0.25, 0.0], ["Mg", 0.75, 0.75, 0.0], ["Mg", 0.4824, 0.25, 0.2324], ["Mg", 0.0176, 0.25, 0.7676], ["Mg", 0.5176, 0.75, 0.7676], ["Mg", 0.9824, 0.75, 0.2324], ["Mg", 0.416, 0.1544, 0.5703], ["Mg", 0.584, 0.8456, 0.4297], ["Mg", 0.916, 0.3456, 0.2616], ["Mg", 0.084, 0.6544, 0.7384], ["Ga", 0.6222, 0.2361, 0.8583], ["Ga", 0.3778, 0.7639, 0.1417], ["Ga", 0.1222, 0.2639, 0.3861], ["Ga", 0.8778, 0.7361, 0.6139]]}, "notes_on_the_results": {"doubts": ["The mean Hall coefficient's sign depends on the scattering: r²SCAN's for equal paths is the opposite of that for equal times, and so may be wrong.", "In r²SCAN its bands' parts of the mean Hall coefficient for equal paths nearly cancel, so unequal scattering could change even its sign."]}, "run_times": ["r²SCAN relaxation of the crystal, with a search for lower electronic states, in our DFT code (14 atoms): 1,223 s on 32 vCPUs (AMD EPYC 9755).", "r²SCAN Fermi sheets at 295 K, with their orbits in a magnetic field, in our DFT code, in which at least one calculation stopped for want of memory: 126 s on 16 vCPUs (Intel Xeon).", "r²SCAN Fermi sheets at 295 K, with their orbits in a magnetic field, in our DFT code (14 atoms): 226 s on 16 vCPUs (AMD EPYC 9755).", "r²SCAN Fermi sheets at 0 K, with their orbits in a magnetic field, in our DFT code, 2 runs (14 atoms): 70 to 874 s each on 16 vCPUs (AMD EPYC, Intel Xeon).", "PBEsol Fermi sheets at 295 K, with their orbits in a magnetic field, in our DFT code, in which at least one calculation stopped for want of memory: 124 s on 16 vCPUs (Intel Xeon).", "PBEsol Fermi sheets at 295 K, with their orbits in a magnetic field, in our DFT code (14 atoms): 85 s on 16 vCPUs (AMD EPYC).", "LAK Fermi sheets at 295 K, with their orbits in a magnetic field, in our DFT code, in which at least one calculation stopped for want of memory: 100 s on 16 vCPUs (AMD EPYC 9755).", "LAK Fermi sheets at 295 K, with their orbits in a magnetic field, in our DFT code (14 atoms): 90 s on 16 vCPUs (AMD EPYC).", "HSE06 Fermi sheets at 295 K, with their orbits in a magnetic field, in our DFT code, in which at least one calculation stopped for want of memory: 234 s on 16 vCPUs (AMD EPYC 9755).", "HSE06 Fermi sheets at 295 K, with their orbits in a magnetic field, in our DFT code (14 atoms): 87 s on 16 vCPUs (AMD EPYC).", "r²SCAN with spin–orbit coupling Fermi sheets at 295 K, with their orbits in a magnetic field, in our DFT code, in which at least one calculation stopped for want of memory: 226 s on 16 vCPUs (AMD EPYC).", "r²SCAN with spin–orbit coupling Fermi sheets at 295 K, with their orbits in a magnetic field, in our DFT code (14 atoms): 352 s on 16 vCPUs (AMD EPYC 9755).", "r²SCAN Fermi sheets at 295 K, for the sum over their triangles, in our DFT code (14 atoms): 510 s on 16 vCPUs (AMD EPYC).", "PBEsol Fermi sheets at 295 K, for the sum over their triangles, in our DFT code, 2 runs (14 atoms): 174 to 1,376 s each on 16 vCPUs (AMD EPYC, Intel Xeon).", "LAK Fermi sheets at 295 K, for the sum over their triangles, in our DFT code (14 atoms): 244 s on 16 vCPUs (Intel Xeon).", "HSE06 Fermi sheets at 295 K, for the sum over their triangles, in our DFT code, 2 runs (14 atoms): 106 to 971 s each on 16 vCPUs (AMD EPYC).", "r²SCAN with spin–orbit coupling Fermi sheets at 295 K, for the sum over their triangles, in our DFT code, in which at least one calculation stopped for want of memory: 260 s on 16 vCPUs (Intel Xeon).", "r²SCAN with spin–orbit coupling Fermi sheets at 295 K, for the sum over their triangles, in our DFT code (14 atoms): 98 s on 32 vCPUs (AMD EPYC)."]}